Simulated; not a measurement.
{"material": "amorphous SiO₂/largely crystalline HfO₂ with an oxide layer of 75% Y and 25% P", "family": "dipole layers between amorphous silica and largely crystalline hafnia", "design": {"dopant": "P", "codopant": "Y", "share": 75}, "added_cations_1e14_per_cm2": {"P": 1.81, "Y": 5.44}, "method": "Learned potentials made this structure. NEP89 quenched the two films, and PET-MAD relaxed them, and then, with every mass set to 25 u, melted the middle of the stack at 5000 K, held it at 3200 K for 4.5 ps, cooled it to 1400 K in 9 ps and then to 100 K, and relaxed it. r²SCAN at 500 eV (PAW, Γ point, dipole correction) then relaxed it for up to 12 steps, towards 0.12 eV/Å. Atoms tagged 0 stayed where the potentials put them, and those tagged 2 moved as one body. The undoped stacks' and crystalline oxides' values were calculated beforehand in the DFT code, with the same PAW files. A threshold shift is the vacuum step of a blank, which is the same stack with a layer of HfO₂, less this stack's. In trials with P alone, no chain of bonds joined the silica to the hafnia in 3 of 16 cells. The shift of such a cell is that of two separate faces with the oxide between them, and not of a bonded gate stack.", "check_against_measurements": "This method missed its check: for six elements, differences between mean shifts were 0.32 V off, where 0.25 was allowed and predicting no change gives 0.44. That supports a large change's direction, and not its size. The other quantities are unchecked. No measured shift was compared for P. Measured with Y alone, in other stacks: −0.14 V for 0.1 nm of its oxide, and −0.22 V for 0.7 nm (Zheng et al., IEEE Transactions on Electron Devices, 2022).", "limits": "There is no silicon channel, gate metal or fixed charge, and the layer was put at the interface by hand. The potentials have no explicit long-range electrostatics. PET-MAD's energies favour large dipoles more than r²SCAN's do, so it probably exaggerates differences between layers. The slab's free faces can set its gap. The melt's height is fixed by an assumed volume for each oxide, which the added thickness mostly repeats.", "note": "This is one small glass. Its step scatters from glass to glass by 0.6 to 1.2 V, depending on the layer, so only the mean of many is a prediction. A state's shares are as the DFT code divides it among the atoms, and another division would give other shares.", "zero_of_the_shifts": "The blank only adds HfO₂ to HfO₂, which should shift nothing, yet its vacuum step lies 0.26 ± 0.05 V from that of the stack with no layer, for an unknown cause. So the zero of these shifts is unsure by about that much, and those from the blank were mostly more negative than the measured ones.", "threshold_shift_of_all_cells_V": {"mean": -0.339, "standard_error": 0.076, "cells": 128, "mean_from_the_stack_with_no_layer": -0.074}, "r2SCAN": {"vacuum_step_hafnia_less_silica_eV": -1.295, "slab_gap_eV": 4.523, "highest_filled_state_shares": {"O": 0.95, "Si": 0.0, "Hf": 0.03, "Y": 0.01, "P": 0.0}, "lowest_empty_state_shares": {"O": 0.4, "Si": 0.0, "Hf": 0.6, "Y": 0.0, "P": 0.0}, "threshold_shift_V": -0.649, "largest_force_left_eV_per_angstrom": 0.144, "dopants": {"P": {"effective_coordination_number": 3.95, "oxygen_bond_angstrom": 1.549, "share_of_its_oxygens_on_Si": 0.0, "share_of_its_oxygens_on_Hf": 0.5}, "Y": {"effective_coordination_number": 5.48, "oxygen_bond_angstrom": 2.27, "share_of_its_oxygens_on_Si": 0.38, "share_of_its_oxygens_on_Hf": 0.62}}, "Si_O_Si_bridges": 42, "oxygens_on_one_Si": 12, "O_O_bonds": 0}, "structure_from_the_learned_potentials": {"cell_angstrom": [10.5, 10.5, 30.0], "elements": "O O O O O Si Si O Si Si Si Si O O O O O O Si O O O Si O Si Si O Si Si O O O O O O Si O O O O Si O O O O Si Si Si O O O Si Si Si O O O O O O O Si O O O Si O O Si Si O O Hf Hf O Hf Hf O Hf O O O O O Hf O O O O Hf O O Hf Hf Hf Hf Hf O Hf O O Hf Hf O O O O O O O O Hf O O Hf O Hf O O O O O Hf O O Hf O O O O O Hf O O O O Hf O Hf O O O Hf O Y O Y P P O Y O O Y O O O O O Y Y O O O O O", "tags": "1110001010101101001111000100110001011100111010110101001111011100011100002121211222111211111221211111222121112222222222212111111221222111211212221111111111111111111111", "positions_angstrom": [[7.369, 0.74, 9.865], [1.374, 7.833, 10.042], [1.812, 6.399, 17.592], [3.056, 2.138, 5.505], [9.836, 2.84, 7.798], [6.588, 8.017, 8.755], [2.704, 6.022, 18.848], [6.633, 6.939, 7.551], [2.864, 8.297, 9.611], [5.746, 5.693, 7.063], [9.417, 6.945, 12.241], [9.728, 3.36, 6.244], [9.314, 9.677, 10.703], [7.048, 1.574, 18.309], [7.892, 8.933, 8.6], [2.891, 0.916, 10.89], [4.562, 0.267, 6.673], [6.863, 2.815, 7.738], [6.438, 7.258, 11.872], [8.966, 10.274, 13.35], [7.948, 7.57, 12.323], [6.324, 7.475, 10.275], [1.737, 2.535, 6.339], [1.404, 1.349, 7.415], [3.181, 6.99, 6.918], [0.709, 6.355, 10.128], [0.522, 5.616, 8.747], [4.098, 9.515, 7.539], [9.93, 9.795, 12.198], [3.438, 10.395, 13.263], [2.936, 9.624, 8.691], [5.341, 8.984, 8.428], [10.031, 4.957, 6.369], [0.844, 3.531, 16.199], [1.696, 6.51, 6.517], [1.419, 1.453, 11.229], [3.553, 8.801, 11.038], [3.702, 4.364, 12.235], [3.284, 7.019, 8.553], [5.412, 4.876, 8.424], [3.843, 10.364, 11.716], [0.548, 1.712, 9.898], [5.68, 3.956, 14.057], [1.871, 3.975, 7.108], [7.239, 2.303, 12.031], [6.883, 3.196, 6.143], [2.076, 4.362, 12.254], [5.067, 7.655, 14.444], [3.531, 8.483, 6.416], [1.48, 2.902, 11.98], [0.426, 2.668, 5.383], [4.887, 4.96, 13.156], [5.512, 3.273, 8.538], [0.095, 1.511, 8.371], [9.719, 6.533, 10.706], [3.992, 9.466, 18.913], [1.653, 5.516, 11.161], [1.602, 5.029, 13.654], [6.562, 4.777, 6.014], [5.352, 0.397, 11.435], [0.703, 0.301, 12.122], [8.5, 10.204, 9.398], [9.449, 0.382, 8.273], [4.343, 6.039, 6.338], [8.344, 2.953, 5.536], [6.399, 1.543, 10.901], [5.588, 2.693, 10.035], [6.098, 5.663, 12.201], [0.892, 5.282, 7.209], [4.426, 1.811, 6.296], [4.299, 2.592, 7.719], [5.72, 2.302, 5.448], [7.384, 1.783, 24.187], [0.414, 8.13, 20.561], [2.131, 0.64, 24.606], [9.184, 5.377, 19.137], [3.884, 1.79, 24.186], [9.267, 8.855, 16.419], [5.528, 0.287, 19.258], [2.128, 5.894, 24.614], [0.381, 3.043, 22.608], [9.131, 8.333, 24.555], [5.754, 1.737, 20.619], [5.586, 9.494, 20.943], [3.886, 3.076, 20.465], [5.636, 0.64, 24.609], [2.083, 3.72, 21.049], [0.727, 6.969, 15.157], [2.158, 9.373, 20.856], [7.371, 2.94, 20.482], [8.937, 1.755, 20.375], [0.379, 5.569, 22.799], [3.879, 7.044, 24.184], [0.656, 7.955, 16.947], [9.132, 9.701, 23.077], [4.03, 8.114, 20.429], [7.412, 8.114, 20.376], [5.766, 6.983, 20.586], [10.345, 4.875, 14.947], [9.758, 6.625, 17.663], [9.129, 5.892, 24.617], [0.38, 1.786, 24.187], [5.633, 9.704, 23.081], [3.734, 8.431, 14.923], [5.631, 5.896, 24.613], [3.59, 1.387, 19.468], [0.785, 1.16, 19.624], [0.195, 4.155, 18.978], [7.384, 0.318, 22.789], [5.631, 3.082, 24.561], [9.132, 3.078, 24.569], [2.13, 9.707, 23.078], [2.128, 8.335, 24.55], [0.38, 8.295, 22.597], [7.382, 7.04, 24.186], [0.38, 0.322, 22.791], [9.131, 4.45, 23.094], [7.391, 3.041, 22.608], [5.627, 8.336, 24.556], [7.25, 9.576, 19.005], [3.882, 8.296, 22.598], [9.109, 4.239, 21.025], [0.258, 2.903, 20.477], [3.454, 4.559, 19.033], [0.44, 9.091, 18.798], [8.049, 7.273, 16.564], [9.218, 6.932, 20.436], [7.386, 8.29, 22.599], [3.88, 5.568, 22.801], [5.581, 4.245, 20.853], [3.885, 0.322, 22.793], [5.631, 4.456, 23.091], [2.133, 3.081, 24.561], [6.286, 7.523, 15.464], [7.576, 4.234, 18.949], [7.322, 6.879, 18.421], [0.379, 7.042, 24.183], [9.22, 9.418, 20.902], [2.192, 0.023, 18.782], [9.13, 0.635, 24.607], [10.131, 1.446, 17.034], [7.383, 5.568, 22.8], [2.128, 4.454, 23.09], [3.883, 3.043, 22.604], [9.104, 1.088, 14.988], [2.056, 6.759, 20.213], [7.665, 3.949, 13.287], [6.23, 2.007, 16.995], [0.96, 2.015, 16.42], [8.596, 5.624, 15.578], [5.675, 5.39, 18.85], [2.202, 1.612, 17.236], [7.158, 1.804, 15.786], [9.213, 0.221, 18.911], [4.243, 6.231, 13.997], [9.391, 3.179, 14.333], [2.019, 9.514, 16.872], [4.066, 6.926, 18.722], [5.122, 0.86, 16.978], [2.129, 7.285, 13.682], [3.248, 0.133, 15.455], [1.109, 1.257, 15.068], [5.638, 3.374, 17.233], [9.489, 5.59, 13.094], [5.54, 8.119, 12.917], [10.48, 8.199, 12.6]]}, "structure_after_r2SCAN": {"cell_angstrom": [10.5, 10.5, 30.0], "elements": "O O O O O Si Si O Si Si Si Si O O O O O O Si O O O Si O Si Si O Si Si O O O O O O Si O O O O Si O O O O Si Si Si O O O Si Si Si O O O O O O O Si O O O Si O O Si Si O O Hf Hf O Hf Hf O Hf O O O O O Hf O O O O Hf O O Hf Hf Hf Hf Hf O Hf O O Hf Hf O O O O O O O O Hf O O Hf O Hf O O O O O Hf O O Hf O O O O O Hf O O O O Hf O Hf O O O Hf O Y O Y P P O Y O O Y O O O O O Y Y O O O O O", "tags": "1110001010101101001111000100110001011100111010110101001111011100011100002121211222111211111221211111222121112222222222212111111221222111211212221111111111111111111111", "positions_angstrom": [[7.407, 0.771, 9.853], [1.371, 7.784, 10.07], [1.365, 6.003, 17.466], [3.056, 2.138, 5.505], [9.836, 2.84, 7.798], [6.588, 8.017, 8.755], [2.357, 5.541, 18.628], [6.633, 6.939, 7.551], [2.845, 8.29, 9.606], [5.746, 5.693, 7.063], [9.3, 6.829, 12.157], [9.728, 3.36, 6.244], [9.294, 9.597, 10.644], [6.656, 1.134, 18.096], [7.892, 8.933, 8.6], [2.836, 0.917, 10.859], [4.562, 0.267, 6.673], [6.863, 2.815, 7.738], [6.29, 7.158, 11.82], [8.862, 10.091, 13.255], [7.797, 7.338, 12.353], [6.293, 7.454, 10.244], [1.737, 2.535, 6.339], [1.404, 1.349, 7.415], [3.181, 6.99, 6.918], [0.625, 6.345, 10.14], [0.522, 5.616, 8.747], [4.098, 9.515, 7.539], [9.88, 9.671, 12.138], [3.512, 10.509, 13.207], [2.936, 9.624, 8.691], [5.341, 8.984, 8.428], [10.031, 4.957, 6.369], [0.527, 3.261, 16.076], [1.696, 6.51, 6.517], [1.344, 1.358, 11.233], [3.515, 8.809, 11.022], [3.469, 4.211, 12.143], [3.284, 7.019, 8.553], [5.412, 4.876, 8.424], [3.832, 10.378, 11.654], [0.496, 1.671, 9.904], [5.506, 3.869, 13.903], [1.871, 3.975, 7.108], [7.208, 2.166, 12.122], [6.883, 3.196, 6.143], [1.853, 4.225, 12.315], [4.737, 7.563, 14.274], [3.531, 8.483, 6.416], [1.262, 2.777, 12.016], [0.426, 2.668, 5.383], [4.676, 4.839, 13.008], [5.512, 3.273, 8.538], [0.095, 1.511, 8.371], [9.591, 6.561, 10.583], [3.653, 8.982, 18.643], [1.441, 5.51, 11.303], [1.442, 4.792, 13.762], [6.562, 4.777, 6.014], [5.334, 0.343, 11.28], [0.684, 0.134, 12.075], [8.494, 10.203, 9.378], [9.449, 0.382, 8.273], [4.343, 6.039, 6.338], [8.344, 2.953, 5.536], [6.406, 1.518, 10.899], [5.636, 2.717, 10.046], [5.836, 5.585, 12.025], [0.892, 5.282, 7.209], [4.426, 1.811, 6.296], [4.299, 2.592, 7.719], [5.72, 2.302, 5.448], [7.048, 1.24, 23.902], [0.121, 7.614, 20.312], [1.795, 0.097, 24.322], [8.872, 4.837, 18.723], [3.547, 1.247, 23.902], [8.92, 8.402, 16.492], [5.181, -0.203, 19.031], [1.792, 5.351, 24.33], [0.045, 2.5, 22.323], [8.795, 7.79, 24.271], [5.408, 1.237, 20.393], [5.257, 8.988, 20.67], [3.547, 2.593, 20.19], [5.3, 0.097, 24.325], [1.735, 3.197, 20.768], [0.394, 6.824, 14.935], [1.836, 8.88, 20.592], [7.029, 2.439, 20.184], [8.575, 1.238, 20.062], [0.042, 5.026, 22.515], [3.543, 6.501, 23.899], [0.324, 7.604, 16.761], [8.796, 9.158, 22.793], [3.715, 7.618, 20.142], [7.121, 7.61, 20.065], [5.464, 6.501, 20.258], [10.033, 4.805, 15.006], [9.408, 5.743, 16.921], [8.793, 5.349, 24.332], [0.044, 1.243, 23.902], [5.296, 9.162, 22.797], [3.34, 8.3, 14.612], [5.295, 5.353, 24.329], [3.25, 0.888, 19.243], [0.406, 0.645, 19.362], [-0.118, 3.62, 18.696], [7.048, -0.225, 22.504], [5.294, 2.539, 24.277], [8.796, 2.535, 24.285], [1.794, 9.164, 22.793], [1.792, 7.792, 24.265], [0.044, 7.752, 22.312], [7.046, 6.498, 23.902], [0.044, -0.221, 22.507], [8.795, 3.908, 22.81], [7.054, 2.498, 22.323], [5.291, 7.793, 24.271], [6.904, 9.081, 18.725], [3.546, 7.753, 22.313], [8.758, 3.733, 20.715], [-0.104, 2.389, 20.207], [3.094, 4.082, 18.774], [0.125, 8.612, 18.586], [7.626, 6.911, 16.276], [8.986, 6.424, 19.956], [7.05, 7.747, 22.315], [3.544, 5.025, 22.516], [5.252, 3.751, 20.548], [3.548, -0.221, 22.509], [5.295, 3.913, 22.807], [1.797, 2.538, 24.277], [5.847, 7.464, 15.41], [7.254, 3.734, 18.634], [7.068, 6.353, 18.121], [0.043, 6.5, 23.899], [8.874, 8.867, 20.628], [1.855, -0.432, 18.548], [8.794, 0.092, 24.323], [9.735, 1.156, 16.756], [7.047, 5.025, 22.516], [1.792, 3.911, 22.806], [3.547, 2.5, 22.32], [8.679, 1.114, 14.684], [1.773, 6.258, 20.028], [7.513, 4.07, 13.159], [5.823, 1.62, 16.821], [0.601, 1.741, 16.228], [7.991, 5.517, 14.913], [5.335, 4.901, 18.56], [1.802, 1.258, 17.07], [6.742, 1.52, 15.611], [8.879, -0.289, 18.581], [4.01, 6.114, 13.818], [9.094, 3.157, 14.271], [1.634, 9.147, 16.626], [3.714, 6.437, 18.427], [4.73, 0.476, 16.755], [1.834, 7.028, 13.487], [2.898, -0.04, 15.267], [0.796, 1.049, 14.852], [5.199, 2.96, 17.126], [9.533, 5.453, 12.914], [5.394, 8.041, 12.836], [10.368, 8.078, 12.516]]}, "run_times": ["melt and quench of 2 cells with the learned potential PET-MAD, 64 runs (166 atoms): 2,109 to 5,119 s each on 4 vCPUs (AMD EPYC, Intel Xeon).", "r²SCAN relaxation, 128 runs (166 atoms): 110 to 1,414 s each on 16 vCPUs (AMD EPYC, Intel Xeon).", "HSE06 single point, 4 runs (166 atoms): 738 to 1,141 s each on 16 vCPUs (Intel Xeon)."]}